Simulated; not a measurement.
{"film": "amorphous GeSe", "guest": "Sb", "method": "Plane-wave PAW DFT in our DFT code, at Γ, in fixed periodic cells with one added atom of the guest. Many starts were proposed by a learned potential, and r²SCAN found every structure here, with a cutoff of 330 eV, coarse grids and a held total spin. Energies are single points at those structures, with a free spin and the program's search for lower electronic states, in r²SCAN, r²SCAN+rVV10 and PBEsol at 570 eV, and in HSE06 and DD-PBE0 at 510 eV. (The cutoffs are smooth, and the program's warnings quote their upper ends, 10% higher.) Another method may prefer another site, spin or path than r²SCAN's. DD-PBE0 is PBE0 with 1/ε∞ of exact exchange, here 0.11. A full shell with a wide gap was tested for a magnetic state only in r²SCAN. There is no spin–orbit coupling, and no thermal or zero-point term. A cell's highest filled and lowest empty Kohn–Sham levels are given where they lie at the guest, shifted for its images, which can put them outside the gap.", "cells": "The film is modelled by 6 periodic cells, with no surface, which were chosen from 10 for a low energy and a wide gap. First a learned NEP potential quenched them from the melt at a median rate of about 0.5 K/ps under 0.3 GPa, and the learned PET-MAD-S 1.6 annealed those. r²SCAN, in an earlier build of our DFT code, then aged each by keeping whichever of over 100 local disturbances lowered it, and r²SCAN+rVV10 relaxed it to zero stress. This record uses 2 of them.", "check_against_measurements": "We found no measured energy of solution or charge level to check these against. In As₂Se₃, cells with Cu, Ag or Au are stablest at −1 at mid-gap, while tracers of all three drift as about +1 in the real glass. In HSE06, +1 lies under 0.1 eV higher (4% of the gap or less). The guest's Bader charge is nearly the same at both, so the glass holds the two further electrons. Ten ions' bonds in silica, two silicate glasses and As₂Se₃ were a mean of 3.7% from those in X-ray absorption, and mostly too long, which missed our mark of 3%. The measured ions have compensating charges nearby, which these lack, and six are in a glass of another composition.", "known_errors": "Cells scatter by a median 0.14 eV, and in 10 trials another seed's first search moved the stablest energy by a mean of 0.15 eV (each about 6% of a typical one), and at worst by 0.65 eV. In cells four times as large, 9 energies at charge +1 moved by a mean of 0.02 eV (about 1%), 16 at +2 by 0.10 eV (2%), and 10 at higher charges by 0.25 eV (5%), and at worst by 0.53 eV. About a tenth of charged sites have a potential that is centred away from the guest, and can be further off. VASP's r²SCAN, at the same structures, differed from 21 energies of solution by a mean of 0.04 eV (1.5%). A search twice as hard found a site over 0.1 eV lower for 16 of 81 charges, and ended that much higher for 3. Real films have rarer and deeper sites, and other defects, than a few small cells do, and their density may differ.", "film_alone": {"atoms_in_a_cell": {"Ge": 52, "Se": 52}, "density_g_per_cm3": 4.72, "r²SCAN_permittivity_at_Γ_as_a_median_of_three_cells": {"static": 15.19, "optical": 8.98}, "gap_at_Γ_eV": {"r²SCAN": 0.98, "r²SCAN+rVV10": 0.97, "PBEsol": 0.78, "HSE06": 1.33, "DD-PBE0": 1.3}}, "definitions": "An energy of solution is that of moving one atom from its own crystal (rhombohedral Sb, relaxed in each semilocal method on a dense mesh), or from the vacuum, to the lowest site found in a cell. Any electrons go to or from the middle of that method's gap. A real contact sets another Fermi level, and each eV higher adds the charge × 1 eV, so a negative energy needn't mean that the metal dissolves. A charge is the whole cell's, and needn't be the guest's oxidation state. Its images are corrected by Kumagai and Oba's scheme. Charges from −1 to +5 were tried. A learned potential relaxed over 100 starts in a cell, in its voids and its bonds, and at each charge r²SCAN relaxed the lowest few and some others. The guest replaces no atom, so a slow reaction with the film could end lower. A charge has values only if r²SCAN leaves no loose electron, hole or spin in the film in at least half of the cells, though the film's own bonds may take up or give a pair of electrons. A level under 0 or over the gap lies in a band. Two of the film's atoms count as bonded up to 0.33 Å over their covalent radii's sum, unless both are Si, Ge, B or P and they share two or more N, O or C neighbours. A bond is listed as broken or made only if their distance also changes by over 0.5 Å, and a metal's contacts with metals, Si or Ge aren't listed.", "stablest_charge_at_mid-gap": {"r²SCAN": "+1", "r²SCAN+rVV10": "+1", "PBEsol": "+1", "HSE06": "+1", "DD-PBE0": "+1"}, "its_mean_energy_of_solution_eV": {"from_its_crystal": {"r²SCAN": 0.53, "r²SCAN+rVV10": 0.35, "PBEsol": 0.11}, "from_the_free_atom": {"r²SCAN": -2.01, "r²SCAN+rVV10": -2.44, "PBEsol": -2.99, "HSE06": -1.95, "DD-PBE0": -2.1}}, "references'_moments_μB": {"the_free_atom": 3.0}, "mean_charge_levels_over_the_valence_edge_eV": {"r²SCAN": {"+5/+3": -0.39, "+3/+1": 0.0, "+1/−1": 0.51}, "r²SCAN+rVV10": {"+5/+3": -0.41, "+3/+1": -0.01, "+1/−1": 0.51}, "PBEsol": {"+5/+3": -0.36, "+3/+1": -0.03, "+1/−1": 0.48}, "HSE06": {"+5/+3": -0.18, "+3/+1": 0.18, "+1/−1": 0.71}, "DD-PBE0": {"+5/+3": -0.16, "+3/+1": 0.19, "+1/−1": 0.71}}, "methods_agree_on": {"the_stablest_charge": true, "the_sign_from_its_crystal": true, "the_sign_from_the_free_atom": true}, "by_charge": {"−1": {"mean_from_its_crystal_eV": {"r²SCAN": 0.58, "r²SCAN+rVV10": 0.39, "PBEsol": 0.3}, "mean_from_the_free_atom_eV": {"r²SCAN": -1.96, "r²SCAN+rVV10": -2.4, "PBEsol": -2.8, "HSE06": -1.85, "DD-PBE0": -1.98}, "r²SCAN_lowest_sites": {"cell 1": {"from_its_crystal_eV": 0.47, "charge_correction_in_that_eV": 0.04, "film's_bonds_changed": {"broken": {"Ge–Se": 4, "Ge–Ge": 1}, "made": {"Ge–Se": 3}}, "neighbours_Å": "Se 2.63, Ge 2.66, Ge 2.67", "guest's_Bader_charge_e": 0.57, "cell's_moment_μB": 0, "atoms_within_3.6_Å_of_the_guest_xyz": "Se 2.45 0.60 -0.76; Ge 0.33 -2.63 -0.20; Ge 0.76 -0.47 2.52; Se -2.55 -1.65 1.01; Se -1.13 3.27 0.91"}, "cell 2": {"from_its_crystal_eV": 0.69, "charge_correction_in_that_eV": 0.09, "film's_bonds_changed": {"broken": {"Ge–Se": 2}}, "neighbours_Å": "Se 2.56, Ge 2.65, Ge 2.66", "guest's_Bader_charge_e": 0.47, "cell's_moment_μB": 0, "atoms_within_3.6_Å_of_the_guest_xyz": "Se -1.33 1.20 -1.84; Ge -0.71 -2.50 -0.54; Ge 1.76 0.71 -1.86; Se 1.64 2.99 -0.98; Se 2.64 -2.04 1.29"}}}, "+1": {"mean_from_its_crystal_eV": {"r²SCAN": 0.53, "r²SCAN+rVV10": 0.35, "PBEsol": 0.11}, "mean_from_the_free_atom_eV": {"r²SCAN": -2.01, "r²SCAN+rVV10": -2.44, "PBEsol": -2.99, "HSE06": -1.95, "DD-PBE0": -2.1}, "r²SCAN_lowest_sites": {"cell 1": {"from_its_crystal_eV": 0.61, "charge_correction_in_that_eV": 0.1, "film's_bonds_changed": {"broken": {"Ge–Se": 3, "Ge–Ge": 1}, "made": {"Ge–Se": 3}}, "neighbours_Å": "Ge 2.67, Ge 2.68, Se 2.73", "guest's_Bader_charge_e": 0.55, "cell's_moment_μB": 0, "atoms_within_3.6_Å_of_the_guest_xyz": "Ge 1.10 -0.52 2.38; Ge 0.72 -2.54 -0.42; Se -2.14 -1.48 0.83; Se 2.98 1.13 -0.45; Se -2.42 0.40 -2.40; Ge -1.98 -0.17 2.99"}, "cell 2": {"from_its_crystal_eV": 0.46, "charge_correction_in_that_eV": 0.05, "film's_bonds_changed": {"broken": {"Ge–Se": 2}, "made": {"Ge–Se": 1}}, "neighbours_Å": "Se 2.57, Se 2.68, Ge 2.72, Se 3.16", "guest's_Bader_charge_e": 0.78, "cell's_moment_μB": 0, "atoms_within_3.6_Å_of_the_guest_xyz": "Se -2.27 -0.23 1.19; Se -1.00 -1.20 -2.18; Ge -0.50 2.29 -1.39; Se -0.19 -3.08 0.69; Se 2.75 0.45 -1.82; Ge 1.54 2.60 1.45"}}}, "+3": {"mean_from_its_crystal_eV": {"r²SCAN": 1.51, "r²SCAN+rVV10": 1.34, "PBEsol": 0.95}, "mean_from_the_free_atom_eV": {"r²SCAN": -1.03, "r²SCAN+rVV10": -1.45, "PBEsol": -2.15, "HSE06": -0.99, "DD-PBE0": -1.19}, "r²SCAN_lowest_sites": {"cell 1": {"from_its_crystal_eV": 1.59, "charge_correction_in_that_eV": 0.7, "film's_bonds_changed": "none", "neighbours_Å": "Se 2.67, Se 2.69, Ge 2.76, Se 2.89", "guest's_Bader_charge_e": 0.83, "cell's_moment_μB": 0, "atoms_within_3.6_Å_of_the_guest_xyz": "Se -2.66 -0.08 -0.27; Se -0.03 -0.43 2.66; Ge 0.28 -2.74 -0.19; Se 1.17 0.41 -2.61; Se 2.38 2.21 1.32"}, "cell 2": {"from_its_crystal_eV": 1.42, "charge_correction_in_that_eV": 0.7, "film's_bonds_changed": {"broken": {"Ge–Ge": 1, "Ge–Se": 2}, "made": {"Ge–Se": 3}}, "neighbours_Å": "Se 2.61, Se 2.66, Ge 2.76", "guest's_Bader_charge_e": 0.75, "cell's_moment_μB": 0, "atoms_within_3.6_Å_of_the_guest_xyz": "Se -0.39 -2.57 0.23; Se -0.49 0.26 2.60; Ge 2.73 -0.27 -0.24; Ge -1.59 -1.79 2.19; Se -0.69 1.07 -3.01; Ge 1.66 3.07 -0.13"}}}, "+5": {"mean_from_its_crystal_eV": {"r²SCAN": 3.27, "r²SCAN+rVV10": 3.13, "PBEsol": 2.45}, "mean_from_the_free_atom_eV": {"r²SCAN": 0.73, "r²SCAN+rVV10": 0.34, "PBEsol": -0.65, "HSE06": 0.7, "DD-PBE0": 0.45}, "r²SCAN_lowest_sites": {"cell 1": {"from_its_crystal_eV": 3.41, "charge_correction_in_that_eV": 1.79, "film's_bonds_changed": {"broken": {"Ge–Se": 6, "Ge–Ge": 1}, "made": {"Ge–Se": 8}}, "neighbours_Å": "Se 2.58, Ge 2.67, Se 2.68", "guest's_Bader_charge_e": 0.81, "cell's_moment_μB": 0, "atoms_within_3.6_Å_of_the_guest_xyz": "Se 1.98 -0.16 1.65; Ge -0.18 2.67 -0.10; Se 1.59 0.01 -2.15; Se -2.09 -0.49 -2.41; Se -2.30 0.67 2.36; Se -1.46 -2.91 0.91"}, "cell 2": {"from_its_crystal_eV": 3.13, "charge_correction_in_that_eV": 1.88, "film's_bonds_changed": {"broken": {"Ge–Ge": 1, "Ge–Se": 2}, "made": {"Ge–Se": 4}}, "neighbours_Å": "Ge 2.73, Se 2.75, Se 2.87, Se 2.94, Se 2.97", "guest's_Bader_charge_e": 0.84, "cell's_moment_μB": 0, "atoms_within_3.6_Å_of_the_guest_xyz": "Ge 0.42 2.67 -0.37; Se 2.30 -0.04 1.51; Se 1.65 -0.05 -2.35; Se -1.55 0.83 2.36; Se -2.64 0.60 -1.23; Ge 0.80 -3.23 -0.35"}}}}, "charges_with_no_value": {"0": "In r²SCAN much of the spin lies in the film, away from the guest, in most or all of the cells.", "+2": "In r²SCAN a hole lies in the film, or in a new bond between its anions, in most or all of the cells.", "+4": "In r²SCAN a hole lies in the film, or in a new bond between its anions, in most or all of the cells."}, "run_times": ["the guest's starting places, by geometry alone, 2 runs: 9 to 11 s each on 4 vCPUs (AMD EPYC 9755).", "relaxations with a learned potential, and not DFT, 28 runs (105 atoms): 2 to 18 s each on one shared H100.", "relaxations at each charge, in r²SCAN at the searches' cutoff, in our DFT code, 2 runs (105 atoms): 246 to 247 s each on one H100.", "single points in r²SCAN, then r²SCAN+rVV10, then PBEsol, with the search for lower states, in our DFT code, 12 runs (104 to 105 atoms): 242 to 1,354 s each on 8 vCPUs (AMD EPYC, AMD EPYC 9755).", "single points in HSE06, then DD-PBE0, with the search for lower states, in our DFT code, 2 runs (104 atoms): 42 to 49 s each on one H200.", "single points in HSE06, then DD-PBE0, with the search for lower states, in our DFT code, 10 runs (105 atoms): 42 to 88 s each on one H100.", "relaxations of the film with the guest taken out, in r²SCAN at the searches' cutoff, in our DFT code, 2 runs (104 atoms): 1,496 to 2,010 s each on 4 vCPUs (AMD EPYC 9755).", "single points in r²SCAN, with the search for lower states, in our DFT code, 2 runs (104 atoms): 501 to 710 s each on 8 vCPUs (AMD EPYC 9755).", "relaxations at each charge, in r²SCAN at the searches' cutoff, in our DFT code (105 atoms): 1,729 s on 4 vCPUs (AMD EPYC 9755).", "the free atom in r²SCAN, in our DFT code (1 atoms): 38 s on 8 vCPUs (AMD EPYC).", "the free atom in r²SCAN+rVV10, in our DFT code (1 atoms): 64 s on 8 vCPUs (AMD EPYC).", "the free atom in PBEsol, in our DFT code (1 atoms): 25 s on 8 vCPUs (AMD EPYC).", "the free atom in HSE06, in our DFT code (1 atoms): 30 s on 8 vCPUs (AMD EPYC).", "the free atom in DD-PBE0, in our DFT code (1 atoms): 37 s on 8 vCPUs (AMD EPYC 9755).", "the guest's own crystal, relaxed in r²SCAN, in our DFT code (2 atoms): 23 s on 8 vCPUs (AMD EPYC).", "the guest's own crystal, relaxed in r²SCAN+rVV10, in our DFT code (2 atoms): 21 s on 8 vCPUs (AMD EPYC).", "the guest's own crystal, relaxed in PBEsol, in our DFT code (2 atoms): 15 s on 8 vCPUs (AMD EPYC)."]}